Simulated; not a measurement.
{"formula": "MgIrB", "space_group": "P6_222", "property": "relaxed structure and formation energy", "method": {"name": "r²SCAN", "program": "our DFT code", "known_error": "On alloys and other crystals with few anions or none in our tests, it missed measured formation enthalpies by 0.05 eV per atom and volumes by 1.5% on average. Its competing phases and elements may have used any of our builds. Put on one zero, their energies agreed within 0.13 meV per atom in nine of ten, but about one magnetic run in fifty ended in another state."}, "notes": ["A learned potential took the relaxation's first steps, and DFT finished it. No distortion of lower symmetry was looked for, except any that an order of spins or orbitals brings, so the crystal may be unstable against one.", "The values with spin–orbit coupling rest on a further run, with no atom moved. All the others leave it out. In our tests on six compounds, our DFT code and VASP differed by 0.01 eV per atom on average in the coupling's effect on the formation energy.", "The hull is built from a list of measured and predicted phases of these elements, in the same method. Most of those were relaxed by a learned potential and then loosely by DFT, which in a few left the potential's cell as it was.", "In our tests the cohesive energies of 22 transition metals missed by 0.4 eV per atom on average, and a compound carries its elements' errors in proportion.", "The states at the Fermi level are averaged over about 0.1 eV.", "A label such as Mg1 counts that element's sites, in the structure's order.", "The formation energy is relative to hcp Mg, fcc Ir and α-rhombohedral B.", "Our list of phases has no other structure of this formula, so none was compared.", "The relaxed crystal is itself among the listed phases, one from the Materials Project."], "structure": {"cell": {"a": 5.273, "c": 9.432}, "sites": [["Mg", "3a", 0, 0, 0], ["Mg", "3d", 0.5, 0, 0.5], ["Ir", "6f", 0.5, 0, 0.2109], ["B", "6i", 0.397, 0.794, 0]], "relaxed_in": "r²SCAN", "before_relaxation": {"source": "a calculated one from the Materials Project", "space_group": "P6_222", "cell": {"a": 5.276, "c": 9.445}, "sites": [["Mg", "3a", 0, 0, 0], ["Mg", "3d", 0.5, 0, 0.5], ["Ir", "6f", 0.5, 0, 0.2111], ["B", "6i", 0.3971, 0.7942, 0]]}}, "values": {"formation_energy_eV_per_atom": -0.501, "energy_above_hull_meV_per_atom": 0, "cohesive_energy_eV_per_atom": 5.51, "band_gap_eV": 0.0, "states_at_fermi_level_per_eV_per_atom": 0.24, "unenhanced_sommerfeld_coefficient_mJ_per_K2_per_mol_of_atoms": 0.57, "density_g_per_cm3": 9.97, "volume_Å3_per_atom": 12.62, "magnetic_order": "none", "formation_energy_with_spin_orbit_eV_per_atom": -0.487, "band_gap_with_spin_orbit_eV": 0.0, "states_at_fermi_level_with_spin_orbit_per_eV_per_atom": 0.25, "dimensions_of_bonding": 3, "is_polar": false, "nearest_neighbours_Å": {"B–B": 1.88, "Ir–B": 2.2, "Mg–B": 2.45}, "neighbours": {"Mg1": "4 B at 2.80 Å, 8 Ir (4 at 2.88 and 4 at 3.30 Å) and 6 Mg (4 at 3.07 and 2 at 3.14 Å)", "Mg2": "4 B at 2.45 Å, 6 Ir (4 at 2.67 and 2 at 2.73 Å) and 4 Mg at 3.07 Å", "Ir": "4 B (2 at 2.20 and 2 at 2.21 Å), 7 Mg (5 at 2.67 to 2.88 and 2 at 3.30 Å) and 2 Ir at 2.77 Å", "B": "1 B at 1.88 Å, 4 Ir (2 at 2.20 and 2 at 2.21 Å) and 4 Mg (2 at 2.45 and 2 at 2.80 Å)"}, "lowest_mixture_of_other_formulas": [{"formula": "Mg2Ir2B", "space_group": "Immm", "share_of_atoms": 0.625, "formation_energy_eV_per_atom": -0.568, "structure_is_by_analogy": true}, {"formula": "Mg2IrB6", "space_group": "Pbam", "share_of_atoms": 0.241, "formation_energy_eV_per_atom": -0.318, "structure_is_from": "OQMD"}, {"formula": "Mg10Ir19B16", "space_group": "I-43m", "share_of_atoms": 0.134, "formation_energy_eV_per_atom": -0.521, "structure_is_from": "the Materials Project"}], "energy_above_that_mixture_meV_per_atom": 0}, "notes_on_the_results": {"notes": ["No lower state came from starting with parallel spins.", "Its electrons could fill whole bands, but these overlap the next by at least 0.80 eV."]}, "run_times": {"relaxation_and_ground_state": ["The learned potential PET-MAD, first guess at the structure, which DFT may not use (18 atoms): 13 s on 4 vCPUs (AMD EPYC).", "Our DFT code, r²SCAN single point, 4 runs (18 atoms): from 13 s (196 k-points, light settings) to 28 s (196 k-points, spin-polarised, light settings) on 4 vCPUs (AMD EPYC), summing to 86 s.", "Our DFT code, r²SCAN single point (18 atoms, 600 k-points): 12 s on 16 vCPUs (AMD EPYC).", "Our DFT code, r²SCAN relaxation (18 atoms, 196 k-points, 5 steps): 11 s on 16 vCPUs (AMD EPYC).", "Our DFT code, r²SCAN single point with band energies (18 atoms, 320 k-points, bands at 108 k-points): 15 s on 16 vCPUs (AMD EPYC).", "Our DFT code, r²SCAN single point with density of states (18 atoms, 108 k-points, 864-point k-mesh for the density of states): 11 s on 16 vCPUs (AMD EPYC).", "Our DFT code, r²SCAN+SOC single point with density of states (18 atoms, 108 k-points, 864-point k-mesh for the density of states): 34 s on 16 vCPUs (AMD EPYC).", "Together these used 29 vCPU-minutes."]}}